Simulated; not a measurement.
{"formula": "EuNp(PO4)2", "space_group": "P-1", "property": "plasma frequency and Fermi velocity", "method": {"name": "r²SCAN+U (U = 1 eV on Np)", "program": "The DFT code and BoltzTraP2 26.3.1", "known_error": "In our tests on 28 metals, its plasma frequencies missed the measured ones by 13% in the median and were mostly too high, most of all in the magnets Fe and FeSn, at 1.7 and 2.6 times the measured."}, "notes": ["BoltzTraP2 interpolated the bands from 1010 irreducible k-points. The sums over the Fermi surface are at 300 K, without spin–orbit coupling. The plasma frequency is Drude's, unscreened. All electrons are taken to have one mean free path λ, which isn't calculated. Correlations that make electrons heavier are left out.", "In reality an actinide's 5f bands are much changed by spin–orbit coupling and by correlation, which are left out, so these figures are only a rough guide wherever those bands reach the Fermi level.", "These figures depend on the U, and this method can leave a real Mott insulator metallic.", "These are the figures of the magnetic order that is given, and can change much with that order.", "The remaining notes are on the crystal's structure and ground state.", "r²SCAN can make the volume of a compound of divalent Eu 5% too small. It also binds trivalent Eu too weakly, by about 0.6 eV for each Eu atom beyond its usual error, in our test against measurement.", "The ground state's moments on neptunium are the spins alone, without the orbital moments that spin–orbit coupling brings. The real moments on neptunium, and their order, may be quite different, or they may vanish.", "r²SCAN+U can choose the wrong magnetic order, or give one to a crystal that really has none."], "caution": "Some of these results are doubtful; see the notes after them.", "structure": {"cell": {"a": 6.41, "b": 6.744, "c": 6.966, "alpha": 89.46, "beta": 89.66, "gamma": 76.27}, "sites": [["Eu", "2i", 0.0961, 0.2147, 0.1559], ["Np", "2i", 0.3947, 0.2806, 0.6656], ["P", "2i", 0.1149, 0.6953, 0.3404], ["P", "2i", 0.3895, 0.8034, 0.8335], ["O", "2i", 0.0003, 0.6131, 0.1747], ["O", "2i", 0.0592, 0.2417, 0.5046], ["O", "2i", 0.1961, 0.9774, 0.8848], ["O", "2i", 0.2208, 0.868, 0.2806], ["O", "2i", 0.296, 0.62, 0.7913], ["O", "2i", 0.3103, 0.5281, 0.4068], ["O", "2i", 0.4399, 0.2463, 0.007], ["O", "2i", 0.4973, 0.1218, 0.341]], "relaxed_in": "r²SCAN+U (U = 1 eV on Np)", "starting_structure": "a guess, made by putting other elements into another crystal's structure, and relaxing or resizing it with learned potentials"}, "values": {"plasma_frequency_eV": 0.32, "rms_fermi_velocity_1e5_m_per_s": 0.21, "resistivity_times_mean_free_path_1e-16_ohm_m2": 114, "lowest_plasma_frequency_eV": 0.2, "highest_plasma_frequency_eV": 0.43, "resistivity_times_mean_free_path_along_best_axis_1e-16_ohm_m2": 73.3, "resistivity_times_mean_free_path_along_worst_axis_1e-16_ohm_m2": 230, "spin_polarisation_of_current_percent": 100}, "ground_state": {"method": "r²SCAN+U", "program": "dft", "energy_above_hull_meV_per_atom": 0, "magnetic_order": "ferromagnetic", "kind_of_order_is_decided_in_this_method": false}, "notes_on_the_results": {"notes": ["The plasma frequency is 0.43 eV at 13° from the normal to the ab plane, 0.29 at 11° from the normal to the ac plane and 0.20 at 12° from a, with a root mean square of 0.32.", "The resistivity times λ is 73.3 × 10⁻¹⁶ Ω m² at 14° from the normal to the ab plane, 122 at 9° from b and 230 at 11° from the normal to the bc plane, with a harmonic mean of 114.", "The mean plasma frequency is 0.32 eV for the majority spin and 0.00 eV for the minority spin, which add in squares. In these sums the two spins have 1.06 and 0.00 states per eV and atom. With one relaxation time, the current's spin polarisation is 100%, in favour of the majority spin.", "r²SCAN+U puts europium's filled 4f states too high, so the real crystal may be a semiconductor, with no Fermi surface.", "The remaining notes are on the crystal's structure and ground state.", "Its Eu has a moment of about 6 μB, which marks it as trivalent, or nearly so. The real trivalent ion has no moment in its ground state, since its orbital moment, which is left out here, cancels its spin. r²SCAN+U also puts its one empty majority-spin 4f level at or just above the Fermi level, which closes any real gap or makes it far too narrow.", "The magnetic order is undecided, since the lowest states are too close to rank with confidence.", "The ground state's Fermi level lies less than 0.1 eV above a gap of about 0.4 eV, with 2 electrons between them for every 24 atoms, and less than 0.1 eV below a gap of about 1.9 eV, with 2 holes between them for every 24 atoms. r²SCAN puts europium's filled 4f states too high, which often closes a gap, and then makes its magnetic order unreliable. In that functional the crystal's electrons nearly fill whole bands, so the real one may well be a semiconductor."]}, "run_times": {"this_property": ["r²SCAN+U single point with band energies, with its SCF unconverged, 7 runs (24 atoms, 384 k-points, spin-polarised): from 8.4 min (bands at 336 k-points) to 32 min (bands at 337 k-points) on 16 vCPUs, summing to 2.2 h.", "r²SCAN+U single point with band energies, 7 runs (24 atoms, 384 k-points, spin-polarised): from 9.7 min (bands at 141 k-points) to 32 min (bands at 337 k-points) on 16 vCPUs, summing to 2.6 h.", "BoltzTraP2, band interpolation and Boltzmann transport, 3 runs (24 atoms, 5 bands): from 2 s (141 irreducible k-points) to 4 s (1,010 irreducible k-points) on 4 vCPUs (AMD EPYC), summing to 8 s.", "Together these used 77 vCPU-hours."]}}